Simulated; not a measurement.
{"step": "Ta(NH)I* → Ta(NH)* + I*", "face": "ε-TaN(10-11)", "about": "Part of a network of reactions for the thermal atomic layer deposition of TaN on itself. The slab was cut from the crystal at rev-vdW-DF2's lattice (a = 5.210, c = 2.913 Å), and is 9.2 Å thick, with its lowest 58% of atoms held and N outermost. In rev-vdW-DF2 it had the lowest surface energy of 12 endings with the film's own formula, of 4 low-index faces that aren't polar, each in its smallest cell. In rev-vdW-DF2's tests of this slab with Cl, CO and an adatom, a finer k-mesh than the energies' moved an energy of adsorption by up to 0.02 eV (0.7%), a wider cell (where the site was the same) by 0.006 eV (0.3%), and more held layers by 0.03 eV (1.1%), where the percentages are of those energies' mean size. Vibrations are taken on a rigid slab, so by the reduced mass the stretch of a bond to one of its N, other than H's, can be a quarter or more too low. The film is taken to be this form of the crystal, though it may grow in another, or be amorphous.", "method": "Plane-wave PAW DFT in our DFT code. rev-vdW-DF2 made the structures and vibrations, from starts that learned potentials proposed, and r²SCAN+rVV10, optB88-vdW and RPBE are single points on those structures. optB88-vdW is close kin to rev-vdW-DF2, so their agreement shows little, and RPBE has no dispersion, so it binds large fragments too weakly. A star marks what is adsorbed. Each fragment is alone in its cell on a clean face, where a film that grows is crowded and rough. Energies are electronic, with no zero-point energy unless they say so. The slab is Ta48N48, with its lowest 56 atoms held, in a cell of 1.12 nm² by 25 Å, with a dipole correction. Its k-mesh is 2×2 shifted for structures and 3×3 shifted for energies, which are extrapolated from a Gaussian smearing of 0.2 eV. Each energy had a search for lower electronic states. rev-vdW-DF2's also tested for a magnet, and the other methods have spin only where it found one. Wavenumbers are with the slab held still, so by the reduced mass the stretch of a bond to one of its atoms is too low, by up to about half where that atom is much the lighter. Reactants and products are each at their lowest found, and apart, from runs that aren't among those timed here. Atoms count as bonded within 1.22 times the sum of their covalent radii plus 0.1 Å, and hollows of different stacking aren't told apart.", "search": "The learned potential PET-MAD began 18 scans and 40 guesses with the bonds half made, and refined the lowest, which it also tried at 24 other places. Another learned potential climbed from 32 copies of the lowest tops. DFT tried 3 of the lowest paths, and a lower one may exist. Moves between sites and conformers are taken to be faster than the step. One calculator jumped between all these structures, which is the likely cause of any warning on its trajectory's energy.", "known_errors": ["Against 15 barriers of small molecules on Ru, Rh, Ir and NiAl, derived from measurements (three are those of functionals that match molecular beams, one of them RPBE), the mean absolute error was 0.41 eV (46% of the mean size) in rev-vdW-DF2, 0.50 (55%) in r²SCAN+rVV10, 0.35 (39%) in optB88-vdW and 0.16 (18%) in RPBE. On average rev-vdW-DF2 put the 7 from the gas 0.56 eV (77%) too low, the 5 splittings on the surface 0.29 eV (31%) too low and the 3 recombinations 0.28 eV (22%) too high. In rev-vdW-DF2, 29 differences between them of over 0.2 eV (0.87 on average) were 58% off, and 86% had the right sign. So rev-vdW-DF2 missed our pass mark (0.2 eV and 25%, with differences under 50% off and 85% right in sign). RPBE met it. Trends between faces are barely tested. No measured case had a halogen, a precursor or a large ligand, or was on Mo or a silicide.", "In all 26 whole reactions that were checked against tabulated enthalpies (of metal halides, carbonyls and RuO₄), all four methods put the way from the gaseous precursor to the film too far uphill, by a mean 1.6 to 1.9 eV a molecule (47% to 57% of the mean size). Their spread doesn't show this error, and how it's shared among the steps is unknown.", "A random 162 steps were searched again on PET-MAD alone, about three times as hard and from another seed. In rev-vdW-DF2 its top was over 0.1 eV lower (about 14% of a typical barrier) in 24, and that much higher in 11. Only 10 of the lower ones were converged saddles that lead to the products, and those were at most 0.5 eV lower.", "As a test of the program alone, VASP made r²SCAN+rVV10 single points on the same structures for 1099 steps of smaller fragments without spin. Its barriers differed from our DFT code's by a mean 0.004 eV (0.6% of their mean size), and by at most 0.03."], "outcome": "The top is a saddle that was converged on DFT's forces, with a negative curvature along its mode. DFT relaxations from its two sides gave the structures before and after it. Those could stop at 0.05 eV/Å, so either may be a shelf and no true minimum.", "top_above_the_reactants_eV": {"rev-vdW-DF2": 0.24, "r²SCAN+rVV10": 0.27, "optB88-vdW": 0.23, "RPBE": 0.53, "range": "0.30 eV, 94% of their mean size (0.04 eV without RPBE)"}, "reaction_energy_eV": {"rev-vdW-DF2": 0.04, "r²SCAN+rVV10": 0.12, "optB88-vdW": 0.04, "RPBE": 0.41, "range": "0.37 eV, 243% of their mean size (0.08 eV without RPBE)", "signs": "agree"}, "rates": {"about": "By transition-state theory, at kT/h over the highest in free energy of the top and the two sides, with no tunnelling, diffusion or count of equivalent paths. Where two fragments meet, a constant is per site, and is to be multiplied by both coverages. The adsorbate's atoms vibrate harmonically on a rigid slab, with imaginary modes and those under 50 cm⁻¹ raised to that, which understates the entropy of what is loosely bound.", "°C": [200, 300, 400], "forward": {"rev-vdW-DF2_zero_point_change_to_the_top_eV": -0.02, "rev-vdW-DF2_prefactor_over_the_top_at_300_°C_per_s": "2.0e+12", "log10_rate_constant_per_s": {"rev-vdW-DF2": [9.9, 10.4, 10.7], "r²SCAN+rVV10": [9.6, 10.1, 10.5], "optB88-vdW": [10.0, 10.4, 10.7], "RPBE": [6.8, 7.8, 8.5], "range": [3.2, 2.6, 2.2], "range_without_RPBE": [0.4, 0.3, 0.2]}}, "backward": {"rev-vdW-DF2_zero_point_change_to_the_top_eV": 0.0, "rev-vdW-DF2_prefactor_over_the_top_at_300_°C_per_s": "1.6e+12", "log10_rate_constant_per_s": {"rev-vdW-DF2": [10.1, 10.5, 10.8], "r²SCAN+rVV10": [10.7, 10.9, 11.1], "optB88-vdW": [10.2, 10.5, 10.8], "RPBE": [10.9, 11.1, 11.3], "range": [0.8, 0.6, 0.5], "range_without_RPBE": [0.6, 0.4, 0.3]}}}, "in_rev-vdW-DF2": {"apart": {"Ta(NH)I*": "Ta to 1 N and 4 Ta; N to 2 Ta", "Ta(NH)*": "Ta to 1 N and 4 Ta; N to 2 Ta", "I*": "I to 2 Ta"}, "along_the_path": {"before": {"eV_against_the_top_on_the_structures_mesh": -0.21, "parting_Ta1–I2_Å": 2.85, "bonded": "Ta to 1 N and 4 Ta; I to 1 Ta; N to 2 Ta"}, "top": {"eV_against_the_top_on_the_structures_mesh": 0.0, "parting_Ta1–I2_Å": 3.48, "bonded": "Ta to 1 N and 4 Ta; I to 1 Ta; N to 2 Ta"}, "after": {"eV_against_the_top_on_the_structures_mesh": -0.2, "parting_Ta1–I2_Å": 4.2, "bonded": "Ta to 1 N and 4 Ta; I to 3 Ta; N to 2 Ta"}}, "at_the_top": {"bonds_to_the_slab_Å": {"Ta1–N(s)": [2.02], "Ta1–Ta(s)": [2.71, 2.72, 3.23, 3.33], "I2–Ta(s)": [2.83], "N3–Ta(s)": [2.15, 2.33]}, "own_bonds_Å": {"Ta1–I2": 3.48, "Ta1–N3": 2.03, "N3–H4": 1.03}, "bader_charge_e": -0.68, "bader_charges_e": {"Ta1": 0.96, "I2": -0.54, "N3": -1.48, "H4": 0.38}, "work_function_eV": {"clean": 4.28, "with_it": 3.93}, "d_band_centre_of_the_bonded_atoms_when_clean_eV": 0.9, "largest_move_of_a_slab_atom_Å": 0.21, "wavenumbers_cm-1": "46i 29 98 120 124 181 267 462 519 667 755 3311", "structure_Å": "Ta1 0.00 0.00 1.20; I2 -0.70 -3.30 2.04; N3 -1.33 1.50 0.91; H4 -2.02 1.80 1.62; Ta(s) 0.94 0.41 -1.31; Ta(s) -2.53 0.40 -0.76; Ta(s) -0.49 -2.07 -0.49; Ta(s) -0.38 2.86 -0.47; N(s) 1.34 -1.11 0.17"}}, "run_times": ["a search for a fragment's poses with the learned potential PET-MAD (100 atoms): 606 s on 16 vCPUs (AMD EPYC).", "a search for a step's saddles with the learned potential PET-MAD (100 atoms): 1,102 s on 16 vCPUs (AMD EPYC).", "rev-vdW-DF2 search for a saddle and its ends in our DFT code, with the learned potential PET-MAD choosing the steps, 2 runs (100 atoms): 509 to 1,137 s each on 16 vCPUs (AMD EPYC, Intel Xeon).", "rev-vdW-DF2 relaxation of a slab in our DFT code (96 atoms): 72 s on 16 vCPUs (AMD EPYC).", "rev-vdW-DF2 single point on a slab in our DFT code, with a search for lower electronic states, 3 runs (96 to 100 atoms): 51 to 1,028 s each on 16 vCPUs (AMD EPYC, Intel Xeon).", "r²SCAN+rVV10 single point on a slab in our DFT code, with a search for lower electronic states, 2 runs (96 to 100 atoms): 351 to 514 s each on 16 vCPUs (Intel Xeon).", "optB88-vdW single point on a slab in our DFT code, with a search for lower electronic states, 2 runs (96 to 100 atoms): 74 to 78 s each on 16 vCPUs (AMD EPYC).", "RPBE single point on a slab in our DFT code, with a search for lower electronic states, 2 runs (96 to 100 atoms): 110 to 153 s each on 16 vCPUs (Intel Xeon).", "searches for saddles and their ends with a learned potential, and not DFT (100 atoms): 25 s on one shared H100.", "rev-vdW-DF2 force constants of an adsorbate by finite differences in our DFT code (100 atoms): 638 s on 16 vCPUs (AMD EPYC)."]}